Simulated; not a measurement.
{"material": "amorphous SiO₂/largely crystalline HfO₂ with an oxide layer of 50% Ca and 50% U", "family": "dipole layers between amorphous silica and largely crystalline hafnia", "design": {"dopant": "U", "codopant": "Ca", "share": 50}, "added_cations_1e14_per_cm2": {"Ca": 3.63, "U": 3.63}, "method": "Learned potentials made this structure. NEP89 quenched the two films, and PET-MAD relaxed them, and then, with every mass set to 25 u, melted the middle of the stack at 5000 K, held it at 3200 K for 4.5 ps, cooled it to 1400 K in 9 ps and then to 100 K, and relaxed it. r²SCAN at 500 eV (PAW, Γ point, dipole correction) then relaxed it for up to 12 steps, towards 0.12 eV/Å. Atoms tagged 0 stayed where the potentials put them, and those tagged 2 moved as one body. The undoped stacks' and crystalline oxides' values were calculated beforehand in the DFT code, with the same PAW files. A threshold shift is the vacuum step of a blank, which is the same stack with a layer of HfO₂, less this stack's.", "check_against_measurements": "This method missed its check: for six elements, differences between mean shifts were 0.32 V off, where 0.25 was allowed and predicting no change gives 0.44. That supports a large change's direction, and not its size. The other quantities are unchecked. No measured shift was compared for Ca. No measured shift was compared for U.", "limits": "There is no silicon channel, gate metal or fixed charge, and the layer was put at the interface by hand. The potentials have no explicit long-range electrostatics. PET-MAD's energies favour large dipoles more than r²SCAN's do, so it probably exaggerates differences between layers. The slab's free faces can set its gap. The melt's height is fixed by an assumed volume for each oxide, which the added thickness mostly repeats.", "note": "This is one small glass. Its step scatters from glass to glass by 0.6 to 1.2 V, depending on the layer, so only the mean of many is a prediction. A state's shares are as the DFT code divides it among the atoms, and another division would give other shares.", "zero_of_the_shifts": "The blank only adds HfO₂ to HfO₂, which should shift nothing, yet its vacuum step lies 0.26 ± 0.05 V from that of the stack with no layer, for an unknown cause. So the zero of these shifts is unsure by about that much, and those from the blank were mostly more negative than the measured ones.", "threshold_shift_of_all_cells_V": {"mean": -0.321, "standard_error": 0.074, "cells": 124, "mean_from_the_stack_with_no_layer": -0.041}, "r2SCAN": {"vacuum_step_hafnia_less_silica_eV": -0.662, "slab_gap_eV": 1.464, "highest_filled_state_shares": {"O": 0.95, "Si": 0.0, "Hf": 0.05, "U": 0.0, "Ca": 0.0}, "lowest_empty_state_shares": {"O": 0.08, "Si": 0.0, "Hf": 0.0, "U": 0.91, "Ca": 0.0}, "threshold_shift_V": -0.289, "largest_force_left_eV_per_angstrom": 0.077, "dopants": {"Ca": {"effective_coordination_number": 4.63, "oxygen_bond_angstrom": 2.375, "share_of_its_oxygens_on_Si": 0.43, "share_of_its_oxygens_on_Hf": 0.43}, "U": {"effective_coordination_number": 4.74, "oxygen_bond_angstrom": 2.024, "share_of_its_oxygens_on_Si": 0.21, "share_of_its_oxygens_on_Hf": 0.53}}, "Si_O_Si_bridges": 43, "oxygens_on_one_Si": 10, "O_O_bonds": 0}, "structure_from_the_learned_potentials": {"cell_angstrom": [10.5, 10.5, 30.0], "elements": "O O O O Si O O Si O O O Si O O Si O O Si O O O O O O O O O O Si O Si O Si O O Si O Si O O O O Si O Si O O Si O O Si Si Si O O Si O O O O O Si Si O Si Si O Si Si Si O O O O O O O O O O Hf Hf Hf Hf Hf O Hf O O Hf Hf O O O O O O O O Hf O O O Hf Hf O Hf O O Hf Hf O Hf O O Hf O O O O O O Hf O O Hf Hf Hf O O Hf Hf Hf O Hf O O O O O O O O O O U O O Ca Ca U O Ca O O O O O U O U O Ca O O O O O", "tags": "010000101011000010001100101101100111011101101010101010001111111000110110212121212221211122121222221122121221111222212111122112112111222211111221111111111111111111111111", "positions_angstrom": [[1.927, 1.31, 7.864], [5.181, 7.296, 11.539], [3.949, 4.829, 6.093], [0.362, 1.265, 5.743], [1.901, 1.433, 6.231], [4.692, 8.739, 5.609], [3.184, 5.829, 10.604], [2.369, 4.428, 6.223], [9.384, 3.184, 11.527], [0.579, 6.617, 7.667], [0.875, 9.528, 12.288], [8.418, 6.184, 13.909], [9.398, 4.539, 7.444], [5.057, 4.369, 8.294], [8.849, 8.543, 6.288], [2.846, 0.21, 5.717], [2.281, 6.1, 16.311], [0.757, 1.27, 8.98], [10.086, 7.746, 5.567], [2.122, 8.178, 6.088], [7.006, 1.204, 11.413], [7.327, 6.488, 12.686], [7.41, 8.107, 5.656], [7.438, 3.297, 8.669], [5.43, 3.024, 10.567], [5.612, 6.641, 6.902], [4.633, 7.681, 9.219], [2.541, 8.334, 10.686], [5.364, 5.053, 6.863], [9.471, 7.4, 14.048], [3.638, 1.853, 13.998], [6.166, 9.104, 7.727], [8.04, 3.655, 7.192], [1.242, 4.204, 11.931], [10.487, 4.991, 9.769], [8.79, 8.438, 9.496], [9.86, 1.13, 8.176], [8.716, 3.337, 13.009], [4.85, 1.974, 12.901], [0.837, 2.547, 9.934], [2.357, 2.89, 5.669], [8.144, 9.87, 9.952], [6.716, 6.628, 11.194], [6.804, 4.389, 6.382], [0.184, 3.738, 10.783], [1.598, 4.3, 7.678], [2.869, 5.941, 13.832], [5.981, 8.136, 6.419], [7.116, 3.338, 12.767], [1.528, 5.65, 5.468], [6.087, 2.404, 11.947], [9.491, 1.085, 6.589], [6.144, 3.982, 9.456], [8.904, 10.156, 6.137], [3.611, 9.394, 7.915], [0.962, 7.053, 6.149], [3.052, 8.829, 13.656], [10.293, 8.288, 10.155], [7.743, 7.42, 10.212], [1.124, 10.474, 9.863], [6.556, 5.274, 10.327], [6.902, 10.151, 10.998], [3.808, 7.298, 10.528], [8.875, 8.168, 7.863], [4.966, 9.235, 8.806], [0.256, 5.11, 8.182], [7.617, 5.965, 15.277], [1.921, 9.962, 13.523], [3.306, 9.262, 6.315], [1.087, 9.118, 10.729], [5.475, 10.043, 10.102], [8.444, 2.309, 6.369], [2.522, 6.648, 24.47], [9.538, 5.471, 20.944], [2.518, 1.399, 24.473], [8.243, 4.932, 18.885], [6.019, 9.088, 24.528], [0.625, 10.478, 18.641], [4.266, 1.438, 22.518], [9.179, 2.219, 19.541], [9.52, 5.277, 22.998], [4.27, 2.692, 24.103], [0.771, 7.94, 24.1], [9.026, 1.936, 16.014], [7.768, 7.941, 24.1], [6.014, 5.961, 20.693], [0.665, 6.614, 20.394], [9.543, 0.108, 20.956], [7.769, 1.441, 22.518], [0.77, 2.69, 24.101], [9.938, 3.71, 18.459], [2.52, 9.089, 24.532], [7.339, 7.12, 18.123], [0.771, 4.162, 22.712], [0.766, 1.44, 22.516], [2.52, 3.84, 24.53], [9.518, 6.645, 24.47], [7.767, 6.69, 22.516], [7.939, 9.919, 18.889], [7.177, 5.283, 17.092], [6.018, 6.647, 24.47], [9.52, 3.836, 24.524], [2.525, 0.441, 20.838], [2.522, 0.027, 23.004], [9.669, 9.303, 18.061], [6.019, 1.398, 24.473], [6.019, 5.277, 22.999], [8.678, 3.839, 16.772], [5.219, 4.053, 15.149], [7.949, 6.472, 20.083], [0.662, 1.125, 20.303], [7.769, 9.414, 22.712], [6.02, 0.027, 23.003], [9.52, 9.085, 24.524], [6.02, 3.839, 24.527], [7.742, 0.862, 20.172], [4.267, 6.688, 22.513], [4.923, 4.835, 12.62], [2.211, 7.863, 19.826], [1.16, 2.915, 19.563], [5.729, 10.439, 17.42], [4.269, 4.162, 22.713], [4.269, 7.939, 24.1], [2.538, 0.942, 13.226], [0.537, 8.072, 17.126], [7.77, 2.692, 24.101], [4.203, 6.803, 20.35], [2.708, 4.161, 19.14], [4.27, 9.412, 22.714], [5.276, 6.527, 16.492], [4.346, 1.306, 20.342], [2.319, 7.547, 17.826], [9.521, 0.027, 23.001], [0.773, 9.413, 22.714], [2.52, 5.276, 23.0], [7.769, 4.163, 22.711], [3.629, 5.956, 18.601], [6.96, 1.934, 16.181], [5.951, 0.174, 20.954], [3.997, 3.215, 20.239], [9.187, 4.787, 13.544], [9.52, 1.395, 24.473], [0.769, 6.688, 22.516], [2.533, 5.49, 20.894], [3.98, 1.308, 15.471], [5.705, 8.469, 17.274], [0.188, 2.368, 17.029], [3.718, 1.277, 18.349], [5.223, 8.334, 13.613], [1.182, 7.516, 14.734], [3.812, 4.984, 15.81], [6.932, 9.352, 12.394], [1.94, 0.658, 16.744], [3.486, 8.793, 16.927], [9.132, 10.42, 16.385], [5.669, 4.048, 17.572], [6.49, 8.772, 15.486], [2.954, 3.335, 14.144], [5.327, 1.974, 17.263], [5.005, 8.243, 19.183], [3.175, 4.581, 12.334], [3.071, 3.594, 17.2], [8.627, 9.456, 14.25], [1.002, 9.954, 14.845], [0.824, 5.36, 18.788], [9.148, 2.147, 14.03], [6.209, 1.906, 19.177], [9.614, 7.752, 19.664]]}, "structure_after_r2SCAN": {"cell_angstrom": [10.5, 10.5, 30.0], "elements": "O O O O Si O O Si O O O Si O O Si O O Si O O O O O O O O O O Si O Si O Si O O Si O Si O O O O Si O Si O O Si O O Si Si Si O O Si O O O O O Si Si O Si Si O Si Si Si O O O O O O O O O O Hf Hf Hf Hf Hf O Hf O O Hf Hf O O O O O O O O Hf O O O Hf Hf O Hf O O Hf Hf O Hf O O Hf O O O O O O Hf O O Hf Hf Hf O O Hf Hf Hf O Hf O O O O O O O O O O U O O Ca Ca U O Ca O O O O O U O U O Ca O O O O O", "tags": "010000101011000010001100101101100111011101101010101010001111111000110110212121212221211122121222221122121221111222212111122112112111222211111221111111111111111111111111", "positions_angstrom": [[1.927, 1.31, 7.864], [5.121, 7.212, 11.494], [3.949, 4.829, 6.093], [0.362, 1.265, 5.743], [1.901, 1.433, 6.231], [4.692, 8.739, 5.609], [3.149, 5.778, 10.499], [2.369, 4.428, 6.223], [9.316, 3.131, 11.44], [0.579, 6.617, 7.667], [0.805, 9.408, 12.225], [8.383, 6.101, 13.83], [9.398, 4.539, 7.444], [5.057, 4.369, 8.294], [8.849, 8.543, 6.288], [2.846, 0.21, 5.717], [2.071, 5.919, 16.072], [0.757, 1.27, 8.98], [10.086, 7.746, 5.567], [2.122, 8.178, 6.088], [6.99, 1.143, 11.452], [7.258, 6.415, 12.647], [7.41, 8.107, 5.656], [7.438, 3.297, 8.669], [5.422, 2.933, 10.486], [5.612, 6.641, 6.902], [4.645, 7.671, 9.193], [2.504, 8.287, 10.592], [5.364, 5.053, 6.863], [9.43, 7.32, 13.89], [3.514, 1.754, 13.841], [6.166, 9.104, 7.727], [8.04, 3.655, 7.192], [1.157, 4.224, 11.921], [10.46, 4.983, 9.758], [8.753, 8.408, 9.488], [9.86, 1.13, 8.176], [8.641, 3.264, 12.921], [4.762, 1.92, 12.794], [0.854, 2.548, 9.936], [2.357, 2.89, 5.669], [8.114, 9.828, 9.982], [6.668, 6.588, 11.156], [6.804, 4.389, 6.382], [0.134, 3.722, 10.761], [1.598, 4.3, 7.678], [2.91, 5.858, 13.613], [5.981, 8.136, 6.419], [7.039, 3.318, 12.7], [1.528, 5.65, 5.468], [6.036, 2.349, 11.896], [9.491, 1.085, 6.589], [6.138, 3.947, 9.435], [8.904, 10.156, 6.137], [3.611, 9.394, 7.915], [0.962, 7.053, 6.149], [2.991, 8.761, 13.542], [10.26, 8.23, 10.105], [7.696, 7.378, 10.176], [1.086, 10.45, 9.844], [6.541, 5.219, 10.32], [6.858, 10.102, 11.01], [3.773, 7.258, 10.463], [8.875, 8.168, 7.863], [4.966, 9.235, 8.806], [0.256, 5.11, 8.182], [7.602, 5.937, 15.21], [1.86, 9.893, 13.42], [3.306, 9.262, 6.315], [1.05, 9.063, 10.663], [5.442, 10.045, 10.104], [8.444, 2.309, 6.369], [2.231, 6.492, 24.274], [9.278, 5.289, 20.737], [2.227, 1.242, 24.277], [7.973, 4.785, 18.702], [5.729, 8.932, 24.333], [0.367, 10.334, 18.477], [3.976, 1.282, 22.323], [8.882, 2.05, 19.333], [9.23, 5.12, 22.803], [3.98, 2.535, 23.907], [0.48, 7.784, 23.904], [8.79, 1.786, 15.876], [7.478, 7.785, 23.904], [5.734, 5.764, 20.528], [0.394, 6.452, 20.213], [9.255, -0.066, 20.746], [7.478, 1.284, 22.322], [0.48, 2.534, 23.905], [9.661, 3.577, 18.308], [2.23, 8.932, 24.336], [7.03, 6.946, 18.001], [0.481, 4.006, 22.516], [0.475, 1.283, 22.321], [2.23, 3.683, 24.334], [9.228, 6.489, 24.275], [7.477, 6.534, 22.32], [7.638, 9.726, 18.65], [6.952, 5.134, 16.91], [5.728, 6.491, 24.274], [9.23, 3.68, 24.328], [2.232, 0.287, 20.642], [2.232, -0.13, 22.808], [9.444, 9.136, 17.899], [5.729, 1.242, 24.277], [5.729, 5.121, 22.804], [8.41, 3.672, 16.608], [5.109, 3.903, 15.037], [7.674, 6.297, 19.936], [0.371, 0.986, 20.133], [7.479, 9.257, 22.517], [5.729, -0.129, 22.807], [9.23, 8.929, 24.328], [5.73, 3.682, 24.331], [7.464, 0.663, 19.968], [3.977, 6.532, 22.318], [4.881, 4.701, 12.451], [1.956, 7.671, 19.621], [0.869, 2.787, 19.402], [5.383, 10.293, 17.242], [3.979, 4.005, 22.517], [3.979, 7.783, 23.905], [2.447, 0.861, 13.012], [0.276, 7.917, 16.927], [7.48, 2.535, 23.905], [3.94, 6.623, 20.174], [2.439, 3.993, 18.958], [3.979, 9.255, 22.518], [5.109, 6.356, 16.216], [4.049, 1.142, 20.168], [2.027, 7.304, 17.633], [9.231, -0.13, 22.805], [0.483, 9.257, 22.518], [2.23, 5.12, 22.804], [7.479, 4.007, 22.516], [3.406, 5.775, 18.392], [6.723, 1.718, 16.048], [5.668, 0.014, 20.747], [3.739, 3.055, 20.032], [9.135, 4.697, 13.477], [9.23, 1.238, 24.277], [0.478, 6.531, 22.32], [2.251, 5.31, 20.687], [3.798, 1.181, 15.305], [5.493, 8.335, 17.207], [-0.064, 2.245, 16.884], [3.432, 1.12, 18.175], [5.098, 8.126, 13.605], [1.114, 7.431, 14.53], [3.671, 4.84, 15.682], [6.835, 9.252, 12.37], [1.671, 0.607, 16.628], [3.304, 8.492, 16.798], [8.96, 10.273, 16.219], [5.427, 3.93, 17.445], [6.348, 8.654, 15.46], [2.838, 3.244, 13.989], [5.063, 1.86, 17.106], [4.794, 8.111, 19.112], [3.136, 4.461, 12.165], [2.873, 3.414, 17.005], [8.438, 9.306, 14.165], [0.967, 9.904, 14.751], [0.589, 5.245, 18.557], [9.026, 2.043, 13.916], [5.933, 1.735, 18.976], [9.346, 7.585, 19.478]]}, "run_times": ["melt and quench of 2 cells with the learned potential PET-MAD, 64 runs (168 atoms): 3,967 to 7,503 s each on 4 vCPUs (AMD EPYC).", "r²SCAN relaxation, 128 runs (168 atoms): 435 to 2,648 s each on 16 vCPUs (AMD EPYC, Intel Xeon).", "HSE06 single point, 4 runs (168 atoms): 721 to 2,052 s each on 16 vCPUs (AMD EPYC, Intel Xeon)."]}